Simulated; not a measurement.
{"formula": "MgHg3S4", "space_group": "P-43m", "property": "point defect", "of": {"defect": "Hg vacancy"}, "method": {"name": "r²SCAN+rVV10 supercell at one k-point, searched from several starting structures in PBEsol, corrected for its size, and set against HSE06's band edges", "program": "VASP 6.6.1, with our DFT code for the band edges and the permittivity, and pydefect 0.10.1 for the correction"}, "notes": ["Charges from +4 to −2 were calculated, in a supercell of 48 atoms whose images lie 10.1 Å apart. There, at one mean-value k-point, away from Γ, VASP relaxed 32 defect structures with PBEsol, and then, with r²SCAN+rVV10, the best at each charge that the defect held. A relaxation stops, often at its first step in the second functional, once it is predicted to gain under 4 meV more in the first or 8 meV in the second, and that gain is counted. One that runs out of steps may have up to 50 meV left. The size correction (after Kumagai and Oba) uses a static permittivity of 16.6.", "The remaining notes are on the crystal's structure and ground state.", "Without spin–orbit coupling, a narrow gap in r²SCAN+rVV10 of a compound of Sb, Te, Hg or Tl can be too wide as well as too narrow."], "caution": "Some of these results are doubtful; see the notes after them.", "values": {"host_band_gap_eV": 1.37, "stable_charges": [4, 2, 0, -2], "further_charges_may_be_stable": true, "transition_levels": [{"charges": "+4/+2", "above_valence_band_eV": 0.28, "below_conduction_band_eV": 1.09}, {"charges": "+2/0", "above_valence_band_eV": 0.63, "below_conduction_band_eV": 0.74}, {"charges": "0/-2", "above_valence_band_eV": 0.73, "below_conduction_band_eV": 0.64}], "formation_energy_with_fermi_level_at_valence_band_top_eV": {"+4": 0.08, "+3": 0.47, "+2": 0.65, "0": 1.9, "-2": 3.36}, "formation_energy_with_fermi_level_in_mid_gap_eV": 1.9, "growth_for_these_energies": {"favours_the_defect": "most", "chemical_potentials_from_elements_at_0_K_eV": {"Hg": -0.47}, "in_equilibrium_with": ["the phases into which the crystal would decompose, in its place", "solid HgS from the Materials Project", "solid MgS from the Materials Project", "solid MgS₂ (structure by analogy)"]}, "opposite_growth": {"chemical_potentials_from_elements_at_0_K_eV": {"Hg": 0.0}, "in_equilibrium_with": ["the phases into which the crystal would decompose, in its place", "elemental Hg"], "adds_to_formation_energy_eV": 0.47}}, "structure": {"cell": {"a": 5.83}, "sites": [["Mg", "1a", 0, 0, 0], ["Hg", "3c", 0, 0.5, 0.5], ["S", "4e", 0.2422, 0.2422, 0.2422]], "relaxed_in": "r²SCAN+rVV10", "starting_structure": "a calculated one from the Alexandria database"}, "ground_state": {"method": "r²SCAN+rVV10", "program": "our DFT code", "energy_above_hull_meV_per_atom": 54, "magnetic_order": "none"}, "notes_on_the_results": {"notes": ["Aligned by the mean electrostatic potential, HSE06's valence-band top lies 0.35 eV below r²SCAN+rVV10's, and its conduction-band bottom 0.26 eV above r²SCAN+rVV10's, whose gap is 0.76 eV with the supercell's settings. These values leave out spin–orbit coupling, which narrows the ground state's gap by 0.03 eV. Unless it is said below, a deep level stays put while those edges move, so its depth changes by that edge's shift.", "The level (+4/+2) takes more than one electron at once (negative U), and there the charge +3 lies 0.10 eV higher. The level (+2/0) takes more than one electron at once (negative U), and there the charge +1 lies at most 0.63 eV higher (as 0 with a free hole). The level (0/−2) takes more than one electron at once (negative U), and there the charge −1 lies 0.24 eV higher with its hole self-trapped (and its self-interaction taken out).", "At a charge of −2, its 4 nearest S (at first 2.55 Å away) move about 0.25 Å inwards. At a charge of 0, one S atom nearby moves 1.0 Å towards the site, and then has 1 S at 2.10 Å and 1 Mg at 2.54 Å, while one other S atom moves 1.0 Å towards the site. At a charge of +2, one S atom nearby moves 2.5 Å, into the empty site, and then has 2 S at 2.09 Å. At a charge of +4, one S atom nearby moves 2.2 Å, into the empty site, and then has 2 S at 1.99 to 2.11 Å, while one other S atom moves 2.2 Å towards the site, and 4 atoms have between them formed 3 S–S bonds of 1.99 to 2.11 Å.", "These energies put the crystal 54 meV per atom above its competing phases of other formulas, so it is taken as level with them, which narrows the chemical potentials' range or fixes them.", "The following capture's numbers are only for information, and aren't settled, since one of its two states is never stable. At a charge of −1 the defect can capture an electron from the conduction-band bottom, which frees 0.88 eV. The atoms then move, by 7.2 amu^½ Å in mass-weighted distance, and give 0.53 eV to phonons, so the emission peaks at 0.35 eV. Of that relaxation, 0.18 eV is the correction for the cell's size, mostly for the ions' polarisation beyond it. The motion and its forces are only those within the cell. By the forces that set off that motion, the phonons' mean energy is 19 meV, and so the Huang–Rhys factor is 28. That makes the band 0.23 eV wide at half its height in the cold, and 0.40 eV at 300 K. The two states' parabolas cross 0.06 eV up, which is the classical barrier to capture without light. Any error in HSE06's gap passes into these energies. This capture is at the level (−1/−2), 0.49 eV above the valence-band top and 0.88 eV below the conduction-band bottom. That isn't among the levels above, since the state at a charge of −1 misses being stable by 0.24 eV where it comes nearest. In that state the hole traps itself. 60% of its orbital is on one S, with 6% on another S nearby. The first S's bond to Mg, of 2.42 Å, lengthens by 0.05 Å, and its 2 bonds to Hg, of 2.47 Å, lengthen by 0.10 Å. The S moves 0.40 Å relative to those neighbours.", "At a charge of 0 or above, the vacancy's holes can bond the anions around it in many ways. So further starting structures brought those anions together, or moved one towards the empty site. The most promising new structures, if any, were also relaxed in r²SCAN+rVV10, and count where it finds them clearly lower. A still lower one isn't ruled out. That near the valence-band top, and at so high a charge, (+4/+2) may not lie in the gap at all, given the error of the correction for the cell's size.", "With the Fermi level at the valence-band top, Mg on Hg's site and a distant vacancy of Mg together cost 1.0 eV less, so there this vacancy may turn into such a pair.", "With the Fermi level at the valence-band top, the formation energy is 2.87 eV at a charge of −1. By these runs that charge is never stable.", "No growth is in equilibrium with so unstable a crystal. Its own atoms' chemical potentials are on average 0.05 eV higher than those that are used, and one element's may be many times that, which would shift the formation energies, but not the levels.", "The level (+4/+2) lies inside r²SCAN's own valence band, and would leave the gap if it moved with that edge to HSE06's. Only the nearest neighbours are listed, so longer bonds may be left out."], "on_the_method": {"known_error": "This sort of defect wasn't checked systematically, but donors' levels deeper than 0.1 eV were 0.4 eV from measured ones on average, and anion vacancies' 0.6 eV; formation energies were 0.5 eV off for Schottky and Frenkel pairs, nearly all in halides, and a like calculation of neutral oxygen vacancies was 0.8 eV off."}}, "run_times": {"this_property": ["Our DFT code, r²SCAN single point, 2 runs (8 atoms): 7 s (54 k-points) and 13 s (256 k-points) on 4 vCPUs (Intel Xeon).", "Our DFT code, r²SCAN single point with band energies, 2 runs (8 atoms, 108 k-points): 5 s (bands at 3 k-points) and 9 s (bands at 51 k-points) on 4 vCPUs.", "Our DFT code, HSE06 single point (8 atoms, 5×5×5 k-mesh): 22 s on 16 vCPUs (AMD EPYC).", "Our DFT code, r²SCAN single point with band energies (8 atoms, 5×5×5 k-mesh, bands at 4 k-points): 6 s on 4 vCPUs (AMD EPYC).", "Our DFT code, r²SCAN DFPT Γ-point phonons, permittivity and Born charges with their ground state (8 atoms, 108 k-points, 9×9×9 k-mesh for the density and further k-points of its own for the field's response): 50 s on 16 vCPUs (AMD EPYC).", "pydefect, finite-size charge corrections, 41 runs: 2 to 4 s each on 4 vCPUs, summing to 1.8 min.", "Its runs, timed or not, include those on the perfect crystal, and any on an element, but not those behind its hull of competing phases."]}}